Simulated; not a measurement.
{"formula": "Sc2FeRh5", "space_group": "Pbam", "property": "Bader charges", "method": {"name": "r²SCAN, with Bader's analysis of the density", "program": "our DFT code", "known_error": "In our tests on over 100 crystals, our DFT code's and VASP's mean charges of an element differed by 0.01 e in the median, and by about 0.3 e at most, in perchlorates, where our DFT code's match a calculation with all the electrons."}, "notes": ["Sites are numbered by element in the order of the structure's list, and are given only where an element's atoms differ by 0.05 e or more.", "A Bader charge is not an oxidation state: in a salt it's usually smaller, and in an alloy it also counts how the atoms share the space.", "Our own script averages the atoms' charges, and gives any maximum of the density on a bond between two like atoms of a non-metal or metalloid to those atoms.", "Electrons between the atoms, as in an electride, count as an atom's unless the density has a maximum there.", "The remaining notes are on the crystal's structure and ground state.", "r²SCAN puts the magnetic metals Cr, Fe and Co too low in energy beside many of their compounds, so one that has been made can seem unstable, most of all where that element is among its competing phases.", "r²SCAN can give a metal moments that are too large, or that the real one lacks, and can choose the wrong order."], "caution": "The crystal's structure or ground state is in some doubt; see the notes after the results.", "structure": {"cell": {"a": 5.437, "b": 10.659, "c": 4.081}, "sites": [["Sc", "4g", 0.1766, 0.3605, 0], ["Fe", "2b", 0, 0, 0.5], ["Rh", "2d", 0, 0.5, 0.5], ["Rh", "4g", 0.1844, 0.1073, 0], ["Rh", "4h", 0.0725, 0.7574, 0.5]], "relaxed_in": "r²SCAN", "starting_structure": "a calculated one from the Alexandria database"}, "values": {"mean_charges_e": {"Sc": 1.59, "Fe": 0.55, "Rh": -0.74}, "charges_of_unlike_sites_e": {"Rh1": -0.76, "Rh2": -0.8, "Rh3": -0.68}, "mean_basin_volumes_Å3": {"Sc": 9.3, "Fe": 11.2, "Rh": 17.7}}, "ground_state": {"method": "r²SCAN", "program": "our DFT code", "energy_above_hull_meV_per_atom": 22, "magnetic_order": "antiferromagnetic"}, "notes_on_the_results": {"notes": ["The remaining notes are on the crystal's structure and ground state.", "A non-collinear magnetic order, of which none was calculated, is likely to be lower."]}, "run_times": {"this_property": ["Our DFT code, r²SCAN single point with Bader charges (32 atoms, 192 k-points, spin-polarised): 1.9 min on 16 vCPUs (AMD EPYC)."]}}